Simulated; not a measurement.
{"formula": "TiRh2Al8", "space_group": "Immm", "property": "electric field gradients and quadrupole couplings", "method": {"name": "r²SCAN", "program": "dft", "known_error": "In our tests on 74 crystals, 83 quadrupole couplings of various elements lay typically 10% from the measured ones, and within 25% four times in five, though small ones can be far off."}, "notes": ["The gradients are for atoms at rest. Vzz is the tensor's principal value of largest size. A coupling is the size of eQVzz/h, for the isotope's tabulated quadrupole moment Q (Stone, IAEA, INDC(NDS)-0833, 2021). A site's number counts its element's sites in the structure's order."], "caution": "Some of these results are doubtful; see the notes after them.", "values": {"sites": {"Ti": {"Vzz_1e21_V_per_m2": -2.55, "asymmetry": 0.96, "isotope": "49Ti", "quadrupole_coupling_size_MHz": 15.2, "highest_NQR_line_MHz": 2.94}, "Rh": {"Vzz_1e21_V_per_m2": -6.77, "asymmetry": 0.2}, "Al1": {"Vzz_1e21_V_per_m2": -1.04, "asymmetry": 0.4, "Vzz_axis": "along c", "isotope": "27Al", "quadrupole_coupling_size_MHz": 3.7, "highest_NQR_line_MHz": 1.08}, "Al2": {"Vzz_1e21_V_per_m2": 3.7, "asymmetry": 0.2, "Vzz_axis": "along b", "isotope": "27Al", "quadrupole_coupling_size_MHz": 13.1, "highest_NQR_line_MHz": 3.91}, "Al3": {"Vzz_1e21_V_per_m2": -1.52, "asymmetry": 0.68, "Vzz_axis": "at 64° to its shortest bond (to Rh)", "isotope": "27Al", "quadrupole_coupling_size_MHz": 5.37, "highest_NQR_line_MHz": 1.5}}}, "structure": {"cell": {"a": 3.914, "b": 7.52, "c": 11.434}, "sites": [["Ti", "2a", 0, 0, 0], ["Rh", "4i", 0, 0, 0.3], ["Al", "4h", 0, 0.1932, 0.5], ["Al", "4j", 0.5, 0, 0.1571], ["Al", "8l", 0, 0.2749, 0.1595]], "relaxed_in": "r²SCAN", "starting_structure": "a calculated one from the Alexandria database"}, "ground_state": {"method": "r²SCAN", "program": "dft", "energy_above_hull_meV_per_atom": 36, "magnetic_order": "none"}, "notes_on_the_results": {"notes": ["By Löwdin's projections, Al1's p orbital along the axis of Vzz holds 0.76 electrons, and the two across it 0.73 each on average; Al2's p orbital along the axis of Vzz holds 0.56 electrons, and the two across it 0.77 each on average; Al3's p orbital along the axis of Vzz holds 0.81 electrons, and the two across it 0.71 each on average. These counts move charge from anions to cations, so they compare only between sites with like neighbours, and to about 0.03 electron. In our tests such counts followed large changes of a gradient, but not always those of about 10%.", "At Ti and Rh, a coarser mesh of k-points may change the gradient by up to a quarter, or by 0.04 × 10²¹ V/m² where it is small.", "Where the asymmetry is near 1, Vzz's sign and axis say little."]}, "run_times": {"this_property": ["r²SCAN single point with electric field gradients (11 atoms, 1,152 k-points): 12 s on 16 vCPUs (AMD EPYC).", "r²SCAN single point with electric field gradients (11 atoms, 540 k-points): 17 s on 4 vCPUs (AMD EPYC).", "r²SCAN single point (11 atoms, 540 k-points): 25 s on 4 vCPUs (AMD EPYC).", "Together these used 6.0 vCPU-minutes."]}}